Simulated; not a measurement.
{"formula": "RbVCl6", "space_group": "C2/m", "property": "refractive index and optical absorption", "method": {"name": "r²SCAN+rVV10 by independent particles, moved to HSE06's gap, without excitons, local fields, phonons or spin–orbit coupling", "program": "dft", "known_error": "In our tests on 54 crystals with direct gaps over 1.2 eV, it missed the refractive index measured below the gap by 3% on average, while Abbe numbers were about a quarter too high, and absorption near the edge was often only half the measured."}, "notes": ["The onsets share the error of HSE06's gap. We have no test on such crystals, and in our tests on other compounds of early transition metals HSE06 was usually wider than the measured gap, mostly an edge of absorption, by 0.4 to 1.0 eV.", "Coordinates of k are in the reciprocal axes of the conventional cell."], "caution": "The crystal's structure or ground state is in some doubt; see the notes after the results.", "structure": {"cell": {"a": 9.696, "b": 6.893, "c": 8.059, "beta": 124.59}, "sites": [["Rb", "2a", 0, 0, 0], ["V", "2d", 0, 0.5, 0.5], ["Cl", "4i", 0.2772, 0, 0.5144], ["Cl", "8j", 0.122, 0.266, 0.7425]], "relaxed_in": "r²SCAN+rVV10", "starting_structure": "a calculated one from the Alexandria database"}, "values": {"refractive_index_at_long_wavelengths": 2.27, "electronic_permittivity": 5.17, "refractive_index_at_589_nm": 3.07, "refractive_index_at_589_nm_by_polarisation": {"along a": 3.01, "perpendicular to the ab plane": 3.01, "along b": 3.22}, "birefringence_at_long_wavelengths": 0.2, "birefringence_at_589_nm": 0.212, "abbe_number": null, "onset_of_direct_absorption_at_1_per_μm_eV": 1.83, "onset_above_band_gap_eV": 0.07, "onset_of_direct_absorption_at_10_per_μm_eV": 2.03, "direct_absorption_at_589_nm_per_μm": 13, "efficiency_of_an_ideal_solar_cell_0.5_μm_thick_by_direct_absorption_percent": 25.3}, "ground_state": {"method": "r²SCAN+rVV10", "program": "dft", "energy_above_hull_meV_per_atom": 51, "magnetic_order": "none"}, "notes_on_the_results": {"notes": ["Every transition is moved up by 0.83 eV, which makes the least direct gap 1.80 eV, as in HSE06. The band gap in HSE06 is 1.76 eV, and without phonons nothing is absorbed between the two.", "The transition across r²SCAN+rVV10's least direct gap, at the zone-boundary point k = (1, 0, 0), is forbidden or nearly so: its Kane energy 2|p|²/m is under 0.01 eV. The first transition at that point whose mean Kane energy is 1 eV or more lies 3.00 eV higher.", "Some polarisation reaches 1 per μm at 1.82 eV, and at 2.01 eV all of them do, a spread of 0.19 eV. The first polarisation lies along a and the last perpendicular to the ab plane, 90° apart.", "Up to 9 eV, the mean ε₂, smoothed by 0.1 eV, has peaks of 7.8 at 2.7 eV, 4.1 at 4.7 eV and 3.8 at 6.5 eV.", "Light of 589 nm lies above the direct gap, so the index there is the real part of a complex one, which we haven't tested and which can change fast with the wavelength. The mean index doesn't rise from 656 nm to 486, where it is 3.11 and 2.64, so it has no Abbe number.", "Sunlight (AM1.5G) offers 20.7 mA/cm² above the band gap of 1.76 eV, of which a film 500 nm thick on a mirror, with no reflection at its front, absorbs 18.8. With only the radiative loss of a perfect absorber with that gap, a film's efficiency would be 25.3%.", "The remaining notes are on the crystal's structure and ground state.", "At its size, the gap in r²SCAN+rVV10 is typically 20 to 40% too narrow, by our tests, and can be under half the real one."]}, "run_times": {"this_property": ["HSE06 single point with band energies (8 atoms, 64 k-points, bands at 4 k-points): 23 s on 16 vCPUs (Intel Xeon).", "r²SCAN+rVV10 single point with independent-particle optics (8 atoms, 150 k-points, 77 bands, k·p interpolation between the k-points): 64 s on 4 vCPUs (Intel Xeon).", "r²SCAN+rVV10 single point with independent-particle optics (8 atoms, 150 k-points, 1 k-point for the optics, 18 empty bands): 54 s on 4 vCPUs (Intel Xeon).", "Together these used 14 vCPU-minutes."]}}